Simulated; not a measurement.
{"formula": "CaZrIr2Al", "space_group": "I-4m2", "property": "optical response and colour of a metal", "method": {"name": "r²SCAN", "program": "dft", "known_error": "In our tests on 21 metals, its reflectance near 633 nm missed the measured one by 4 percentage points in the median, but by 19 to 28 in copper, TiN and AuAl₂, and in an earlier test by 38 in VN."}, "notes": ["The spectrum is that of independent particles, without local fields or spin–orbit coupling. The free electrons' damping isn't calculated, but taken as 0.1 eV. The transitions between bands are smeared by 0.1 eV, and their lifetimes, which would smooth peaks and dips, are left out.", "A reflectance is a flat surface's at normal incidence, and the colour is that of its mirror reflection in daylight. They and ε are means over polarisations. The film is free-standing and has that mean ε, and the sunlight is AM1.5G. The sphere is far smaller than the wavelength, and a value for a range is a mean over photon energy. The dip is the lowest clear local minimum from 390 to 750 nm, and its place is only rough.", "The lowest plasmon is taken as the first energy at which ε₁ rises through zero with an ε₂ under 2, or under 5 if that zero is sharp. The strongest peak of energy loss can lie far higher. Over 8 eV ε₁ often grazes zero, so the plasmon can be many eV wide, and another zero could have counted. Its energy hasn't been tested against measurement."], "values": {"unscreened_plasma_energy_of_free_electrons_eV": 3.45, "least_unscreened_plasma_energy_over_polarisations_eV": 3.35, "polarisation_of_plasmon_and_onset": "none, as they are those of the mean ε", "lowest_plasmon_eV": 14.37, "interband_onset_eV": null, "reflectance_percent": {"450 nm": 50, "550 nm": 44, "633 nm": 49, "650 nm": 48}, "permittivity_at_633_nm": {"ε1": 5.2, "ε2": 19}, "dip_in_reflectance": {"wavelength_nm": 390, "reflectance_percent": 42}, "interband_ε2": {"0.5 eV": 37, "0.75 eV": 31, "1 eV": 25, "1.25 eV": 22, "1.5 eV": 16, "2 eV": 18, "3 eV": 12, "5 eV": 8.9}, "colour_CIELAB": {"L*": 73, "a*": 4, "b*": -3, "C*": 5}, "sunlight_absorbed_by_an_opaque_piece_percent": 49, "daylight_through_a_10_nm_film_percent": 28, "width_of_hyperbolic_range_eV": 0.0, "absorption_of_a_small_sphere_in_water_um2_per_um3": {"400 to 700 nm": 14, "700 to 1350 nm": 6.8}, "mean_interband_ε2_from_800_to_2500_nm": 26}, "structure": {"cell": {"a": 4.217, "c": 11.363}, "sites": [["Ca", "2a", 0, 0, 0], ["Zr", "2c", 0, 0.5, 0.25], ["Ir", "4e", 0, 0, 0.3877], ["Al", "2d", 0, 0.5, 0.75]], "relaxed_in": "r²SCAN", "starting_structure": "a calculated one from the Alexandria database"}, "ground_state": {"method": "r²SCAN", "program": "dft", "energy_above_hull_meV_per_atom": 27, "magnetic_order": "none"}, "notes_on_the_results": {"notes": ["The free electrons' plasma energy is 3.45 eV (3.3 across c and 3.6 along c). The mean ε₁ first rises through zero at 0.98 eV, but with an ε₂ of 27 that is too damped to count as a plasmon. The lowest zero that is sharp, or has little loss, is the plasmon at 14.37 eV.", "Up to 8 eV, the mean ε₂ of the transitions between bands has a local peak of 19 at 2.6 eV. It is already over 1 at 0.3 eV, the lowest energy that is looked at, so no onset is given. A clear window, in which it stays under 1 just above the plasmon, is looked for only where the plasmon lies under 5 eV.", "At 633 nm, depending on the polarisation, it reflects 46% across c and 55% along c, a contrast of 8 points by the unrounded values.", "Between 0.5 and 5 eV, a small sphere of it in water absorbs with its most prominent peak at 1.68 eV, where its cross-section for each volume is 10 μm² per μm³ and ε is 0.69 + 13i for the polarisation that absorbs most. By 5 eV that cross-section has risen further, to 56. The sphere's plasmon needs ε₁ near −3.5 and a small ε₂.", "From 2.64 eV to 4.25 eV, ε₁ is negative for one polarisation and positive for another, and that is the widest of several such stretches. But to count as hyperbolic it has to be larger in size than ε₂ in both, and no such range is 0.05 eV wide. Within that stretch it comes nearest at 2.92 eV, where ε is 2.8 + 9.9i across c and −5.0 + 17i along c."]}, "run_times": {"this_property": ["r²SCAN single point with independent-particle optics (5 atoms, 576 k-points, 81 bands, k·p interpolation between the k-points): 44 s on 4 vCPUs (AMD EPYC)."]}}